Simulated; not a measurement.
{"formula": "MgSc2F8", "space_group": "C2/m", "property": "refractive index and optical absorption", "method": {"name": "r²SCAN by independent particles, moved to HSE06's gap, without excitons, local fields, phonons or spin–orbit coupling", "program": "dft", "known_error": "In our tests on 54 crystals with direct gaps over 1.2 eV, it missed the refractive index measured below the gap by 3% on average, while Abbe numbers were about a quarter too high, and absorption near the edge was often only half the measured."}, "notes": ["The onsets rest on HSE06's gap, which is too narrow in such halides, and leave out excitons, which lower a real edge and so take back part of that error. In our tests on five, that gap lay from 1.5 eV under the measured edge of absorption to 0.3 above it.", "Coordinates of k are in the reciprocal axes of the conventional cell.", "The remaining notes are on the crystal's structure and ground state.", "The gap of a halide in r²SCAN is typically 25 to 35% too narrow, by our tests."], "structure": {"cell": {"a": 8.564, "b": 6.492, "c": 4.845, "beta": 105.91}, "sites": [["Mg", "2a", 0, 0, 0], ["Sc", "4i", 0.3207, 0, 0.5758], ["F", "4i", 0.1513, 0, 0.776], ["F", "4i", 0.4321, 0, 0.2431], ["F", "8j", 0.146, 0.1954, 0.2801]], "relaxed_in": "r²SCAN", "starting_structure": "a calculated one from the Alexandria database"}, "values": {"refractive_index_at_long_wavelengths": 1.5, "electronic_permittivity": 2.25, "refractive_index_at_589_nm": 1.51, "refractive_index_at_589_nm_by_polarisation": {"nearly perpendicular to the ab plane": 1.48, "along b": 1.5, "at 9° from a": 1.55}, "birefringence_at_long_wavelengths": 0.062, "birefringence_at_589_nm": 0.065, "abbe_number": 83, "onset_of_direct_absorption_at_1_per_μm_eV": 8.96, "onset_above_band_gap_eV": 0.25, "onset_of_direct_absorption_at_10_per_μm_eV": 9.04, "direct_absorption_at_589_nm_per_μm": 0, "efficiency_of_an_ideal_solar_cell_0.5_μm_thick_by_direct_absorption_percent": 0.0}, "ground_state": {"method": "r²SCAN", "program": "dft", "energy_above_hull_meV_per_atom": 30, "magnetic_order": "none"}, "notes_on_the_results": {"notes": ["Every transition is moved up by 1.84 eV, which makes the least direct gap 8.85 eV, as in HSE06. The band gap in HSE06 is 8.70 eV, and without phonons nothing is absorbed between the two.", "The transition across r²SCAN's least direct gap, at a point near k = (0.23, 0, −0.47), is forbidden or nearly so: its Kane energy 2|p|²/m is under 0.01 eV. The first transition at that point whose mean Kane energy is 1 eV or more lies 1.39 eV higher.", "The polarisations' onsets lie close together: their spread, from where one reaches 1 per μm to where all do, is 0.08 eV.", "Up to 16 eV, the mean ε₂, smoothed by 0.1 eV, has a peak of 4.0 at 11.9 eV."]}, "run_times": {"this_property": ["HSE06 single point with band energies (11 atoms, 48 k-points, bands at 5 k-points): 22 s on 16 vCPUs (AMD EPYC).", "r²SCAN single point with independent-particle optics, 2 runs (11 atoms, 144 k-points): 16 s (1 k-point for the optics, 34 empty bands) and 2.9 min (44 empty bands, k·p interpolation between the k-points) on 4 vCPUs (AMD EPYC).", "Together these used 19 vCPU-minutes."]}}